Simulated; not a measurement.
{"material": "amorphous SiO₂/largely crystalline HfO₂ with an oxide layer of 75% Zr and 25% Sc", "family": "dipole layers between amorphous silica and largely crystalline hafnia", "design": {"dopant": "Zr", "codopant": "Sc", "share": 25}, "added_cations_1e14_per_cm2": {"Sc": 1.81, "Zr": 5.44}, "method": "Learned potentials made this structure. NEP89 quenched the two films, and PET-MAD relaxed them, and then, with every mass set to 25 u, melted the middle of the stack at 5000 K, held it at 3200 K for 4.5 ps, cooled it to 1400 K in 9 ps and then to 100 K, and relaxed it. r²SCAN at 500 eV (PAW, Γ point, dipole correction) then relaxed it for up to 12 steps, towards 0.12 eV/Å. Atoms tagged 0 stayed where the potentials put them, and those tagged 2 moved as one body. The undoped stacks' and crystalline oxides' values were calculated beforehand in the DFT code, with the same PAW files. A threshold shift is the vacuum step of a blank, which is the same stack with a layer of HfO₂, less this stack's.", "check_against_measurements": "This method missed its check: for six elements, differences between mean shifts were 0.32 V off, where 0.25 was allowed and predicting no change gives 0.44. That supports a large change's direction, and not its size. The other quantities are unchecked. Measured with Sc alone, in other stacks: −0.05 V for a whole film of its oxide, with fixed charge taken out (Adachi et al., ECS Transactions 11(4), 157, 2007). No measured shift was compared for Zr.", "limits": "There is no silicon channel, gate metal or fixed charge, and the layer was put at the interface by hand. The potentials have no explicit long-range electrostatics. PET-MAD's energies favour large dipoles more than r²SCAN's do, so it probably exaggerates differences between layers. The slab's free faces can set its gap. The melt's height is fixed by an assumed volume for each oxide, which the added thickness mostly repeats.", "note": "This is one small glass. Its step scatters from glass to glass by 0.6 to 1.2 V, depending on the layer, so only the mean of many is a prediction. A state's shares are as the DFT code divides it among the atoms, and another division would give other shares.", "zero_of_the_shifts": "The blank only adds HfO₂ to HfO₂, which should shift nothing, yet its vacuum step lies 0.26 ± 0.05 V from that of the stack with no layer, for an unknown cause. So the zero of these shifts is unsure by about that much, and those from the blank were mostly more negative than the measured ones. This layer's mean shift is negative from the blank and positive from the stack with no layer, so the calculation doesn't show which way it moves a threshold.", "threshold_shift_of_all_cells_V": {"mean": -0.095, "standard_error": 0.066, "cells": 127, "mean_from_the_stack_with_no_layer": 0.167}, "r2SCAN": {"vacuum_step_hafnia_less_silica_eV": -1.156, "slab_gap_eV": 4.203, "highest_filled_state_shares": {"O": 0.96, "Si": 0.0, "Hf": 0.04, "Zr": 0.0, "Sc": 0.0}, "lowest_empty_state_shares": {"O": 0.35, "Si": 0.0, "Hf": 0.09, "Zr": 0.55, "Sc": 0.01}, "threshold_shift_V": 0.272, "largest_force_left_eV_per_angstrom": 0.063, "dopants": {"Sc": {"effective_coordination_number": 4.27, "oxygen_bond_angstrom": 2.043, "share_of_its_oxygens_on_Si": 0.38, "share_of_its_oxygens_on_Hf": 0.5}, "Zr": {"effective_coordination_number": 4.79, "oxygen_bond_angstrom": 2.058, "share_of_its_oxygens_on_Si": 0.13, "share_of_its_oxygens_on_Hf": 0.7}}, "Si_O_Si_bridges": 44, "oxygens_on_one_Si": 8, "O_O_bonds": 0}, "structure_from_the_learned_potentials": {"cell_angstrom": [10.5, 10.5, 29.0], "elements": "O Si O O O O Si O O O Si O O Si O O Si Si Si O O Si O O O Si Si O Si O O O Si O O Si Si O O Si O Si O Si O O O O Si Si O O Si O O Si O O Si O O O O O O O Si O O O Si O O O Hf O O O O O Hf O O Hf O O Hf O O O Hf O O O Hf O O O Hf O Hf O O O O O O O O O O O Hf O O Hf Hf Hf O O Hf O O Hf Hf Hf Hf Hf Hf Hf O O O Hf Hf Hf O O O O O O Hf O O O O O O O Zr O Zr O O Zr O O O Zr Sc Zr Sc O O O Zr", "tags": "01001000101100110111010010110011010010011000100000010010000101110110111111221222111211221221211221211122211212222211212222212122211111112111121211111111111111111111111", "positions_angstrom": [[7.891, 5.193, 6.331], [9.267, 1.906, 10.437], [6.822, 0.282, 8.061], [1.609, 0.13, 8.012], [2.003, 1.372, 10.188], [0.536, 1.276, 5.89], [8.693, 3.921, 6.995], [8.406, 7.182, 8.032], [4.0, 9.362, 11.977], [0.491, 7.145, 7.925], [8.828, 4.829, 10.063], [7.781, 1.743, 9.872], [2.058, 3.404, 5.381], [9.74, 7.282, 8.971], [9.888, 6.099, 10.104], [6.794, 8.473, 9.838], [4.563, 2.6, 8.27], [2.668, 8.621, 11.408], [2.449, 4.968, 11.728], [7.452, 5.631, 10.357], [5.439, 8.671, 7.764], [10.255, 9.545, 11.096], [3.94, 5.146, 5.242], [1.858, 6.798, 5.652], [6.389, 7.224, 12.042], [4.308, 0.776, 5.941], [6.46, 6.965, 10.452], [1.371, 9.56, 11.103], [6.03, 9.64, 8.915], [7.02, 7.79, 5.858], [6.299, 0.242, 12.47], [4.052, 1.424, 11.923], [7.302, 1.797, 8.327], [9.772, 8.717, 9.767], [4.41, 7.724, 5.497], [0.564, 7.515, 6.328], [7.033, 1.003, 13.744], [9.622, 7.086, 5.7], [4.414, 2.258, 5.192], [3.116, 2.254, 10.924], [9.312, 3.499, 10.946], [1.221, 1.483, 8.814], [6.127, 2.892, 8.368], [3.434, 6.524, 5.978], [10.282, 3.176, 15.147], [3.928, 3.719, 7.315], [5.436, 10.142, 5.584], [4.317, 1.161, 7.533], [8.194, 6.815, 6.452], [3.628, 3.622, 5.726], [8.135, 2.38, 7.043], [2.75, 5.446, 10.173], [0.884, 2.815, 6.31], [3.536, 6.479, 7.588], [10.159, 1.66, 9.115], [1.424, 10.497, 6.39], [8.848, 4.271, 8.556], [2.868, 0.084, 5.653], [5.616, 8.594, 6.148], [8.608, 5.745, 13.476], [0.703, 9.109, 6.071], [5.933, 1.024, 14.961], [2.29, 3.343, 11.736], [5.178, 10.498, 9.995], [10.112, 3.799, 6.222], [4.017, 2.847, 9.744], [3.579, 6.556, 9.271], [1.507, 2.741, 7.827], [5.134, 6.428, 9.698], [0.841, 0.63, 14.046], [4.952, 0.11, 11.609], [3.02, 7.946, 9.952], [2.797, 8.664, 16.128], [3.521, 2.868, 14.568], [10.081, 0.651, 22.278], [8.334, 10.035, 21.991], [10.096, 0.774, 20.154], [6.582, 9.713, 23.803], [8.332, 7.311, 21.799], [8.329, 2.061, 21.792], [10.31, 4.07, 17.044], [4.624, 0.516, 17.784], [7.087, 3.528, 19.078], [4.83, 8.565, 23.38], [10.019, 5.822, 16.247], [7.507, 2.52, 13.473], [1.33, 8.567, 23.384], [1.33, 4.788, 21.994], [8.201, 3.871, 16.577], [4.83, 10.036, 21.989], [8.33, 3.312, 23.378], [6.545, 6.027, 20.166], [8.331, 4.786, 21.992], [2.893, 5.583, 15.654], [8.037, 7.323, 19.688], [3.082, 2.02, 23.747], [3.085, 7.271, 23.756], [9.064, 8.497, 18.451], [6.581, 5.9, 22.283], [3.117, 0.65, 20.112], [9.998, 10.263, 18.258], [7.778, 6.416, 17.811], [4.828, 4.788, 21.992], [6.577, 7.272, 23.751], [6.58, 2.02, 23.746], [3.047, 6.27, 20.149], [1.251, 0.827, 18.051], [4.827, 7.312, 21.796], [3.888, 8.749, 18.932], [4.828, 2.061, 21.792], [10.077, 2.019, 23.75], [1.33, 10.036, 21.991], [3.08, 0.651, 22.277], [1.327, 7.314, 21.801], [6.338, 8.61, 19.68], [8.338, 2.096, 19.605], [8.332, 8.564, 23.382], [3.033, 4.692, 17.747], [3.079, 9.713, 23.804], [1.327, 2.064, 21.794], [4.829, 3.312, 23.378], [10.082, 9.711, 23.807], [10.078, 7.269, 23.76], [1.237, 7.043, 19.595], [10.08, 5.902, 22.286], [1.455, 2.073, 19.646], [1.329, 3.314, 23.38], [6.582, 0.649, 22.276], [3.079, 5.902, 22.284], [4.571, 1.732, 16.103], [1.206, 8.786, 18.649], [2.785, 0.842, 16.009], [6.682, 0.841, 20.166], [4.858, 7.094, 19.626], [2.707, 9.9, 17.634], [5.035, 10.369, 19.632], [6.58, 4.46, 23.805], [9.931, 6.391, 20.131], [4.756, 6.986, 14.463], [2.792, 3.42, 19.224], [1.328, 5.678, 18.134], [10.08, 4.46, 23.808], [10.022, 9.739, 14.309], [3.078, 4.46, 23.807], [9.783, 8.713, 12.421], [8.3, 0.109, 14.154], [7.91, 7.946, 15.123], [1.071, 5.429, 12.404], [4.866, 3.648, 16.727], [10.046, 9.561, 16.331], [1.615, 2.206, 14.979], [3.714, 5.193, 12.741], [9.216, 7.552, 16.521], [0.376, 7.756, 14.658], [1.736, 3.363, 16.754], [6.786, 6.824, 13.918], [4.786, 5.829, 18.052], [9.667, 0.583, 11.33], [2.254, 7.737, 12.7], [6.659, 4.678, 17.62], [10.305, 6.744, 12.999], [4.39, 4.765, 14.558], [8.369, 3.944, 14.492], [8.484, 0.966, 18.026], [6.42, 4.966, 14.768], [10.192, 3.141, 18.953], [2.731, 7.396, 14.692]]}, "structure_after_r2SCAN": {"cell_angstrom": [10.5, 10.5, 29.0], "elements": "O Si O O O O Si O O O Si O O Si O O Si Si Si O O Si O O O Si Si O Si O O O Si O O Si Si O O Si O Si O Si O O O O Si Si O O Si O O Si O O Si O O O O O O O Si O O O Si O O O Hf O O O O O Hf O O Hf O O Hf O O O Hf O O O Hf O O O Hf O Hf O O O O O O O O O O O Hf O O Hf Hf Hf O O Hf O O Hf Hf Hf Hf Hf Hf Hf O O O Hf Hf Hf O O O O O O Hf O O O O O O O Zr O Zr O O Zr O O O Zr Sc Zr Sc O O O Zr", "tags": "01001000101100110111010010110011010010011000100000010010000101110110111111221222111211221221211221211122211212222211212222212122211111112111121211111111111111111111111", "positions_angstrom": [[7.891, 5.193, 6.331], [9.26, 1.926, 10.434], [6.822, 0.282, 8.061], [1.609, 0.13, 8.012], [2.022, 1.365, 10.173], [0.536, 1.276, 5.89], [8.693, 3.921, 6.995], [8.406, 7.182, 8.032], [3.921, 9.403, 11.932], [0.491, 7.145, 7.925], [8.804, 4.838, 10.06], [7.778, 1.758, 9.867], [2.058, 3.404, 5.381], [9.74, 7.282, 8.971], [9.868, 6.115, 10.122], [6.782, 8.469, 9.829], [4.563, 2.6, 8.27], [2.627, 8.642, 11.303], [2.392, 4.991, 11.704], [7.428, 5.643, 10.33], [5.439, 8.671, 7.764], [10.215, 9.556, 11.022], [3.94, 5.146, 5.242], [1.858, 6.798, 5.652], [6.277, 7.228, 11.994], [4.308, 0.776, 5.941], [6.416, 6.959, 10.417], [1.325, 9.573, 11.019], [6.03, 9.64, 8.915], [7.02, 7.79, 5.858], [6.277, 0.222, 12.384], [4.051, 1.459, 11.896], [7.302, 1.797, 8.327], [9.738, 8.747, 9.688], [4.41, 7.724, 5.497], [0.564, 7.515, 6.328], [6.945, 1.052, 13.649], [9.622, 7.086, 5.7], [4.414, 2.258, 5.192], [3.105, 2.282, 10.905], [9.287, 3.515, 10.951], [1.221, 1.483, 8.814], [6.127, 2.892, 8.368], [3.434, 6.524, 5.978], [10.21, 3.22, 14.931], [3.928, 3.719, 7.315], [5.436, 10.142, 5.584], [4.317, 1.161, 7.533], [8.194, 6.815, 6.452], [3.628, 3.622, 5.726], [8.135, 2.38, 7.043], [2.668, 5.499, 10.154], [0.884, 2.815, 6.31], [3.536, 6.479, 7.588], [10.162, 1.684, 9.118], [1.424, 10.497, 6.39], [8.848, 4.271, 8.556], [2.868, 0.084, 5.653], [5.616, 8.594, 6.148], [8.466, 5.768, 13.321], [0.703, 9.109, 6.071], [5.827, 1.0, 14.836], [2.231, 3.36, 11.683], [5.138, 10.498, 9.955], [10.112, 3.799, 6.222], [4.008, 2.885, 9.734], [3.548, 6.566, 9.248], [1.507, 2.741, 7.827], [5.1, 6.402, 9.672], [0.744, 0.658, 13.848], [4.906, 0.122, 11.564], [3.026, 7.998, 9.854], [2.709, 8.663, 15.925], [3.448, 2.891, 14.388], [9.896, 0.69, 22.008], [8.148, 10.074, 21.721], [9.906, 0.794, 19.899], [6.396, 9.752, 23.532], [8.147, 7.35, 21.529], [8.144, 2.101, 21.521], [10.242, 4.107, 16.85], [4.445, 0.531, 17.566], [6.913, 3.572, 18.796], [4.645, 8.604, 23.11], [9.848, 5.81, 15.96], [7.333, 2.59, 13.368], [1.145, 8.606, 23.113], [1.144, 4.828, 21.723], [8.169, 3.836, 16.426], [4.645, 10.075, 21.718], [8.145, 3.352, 23.107], [6.373, 6.066, 19.907], [8.146, 4.825, 21.721], [2.763, 5.568, 15.499], [7.859, 7.353, 19.422], [2.897, 2.059, 23.477], [2.9, 7.31, 23.486], [8.899, 8.552, 18.23], [6.396, 5.939, 22.012], [2.918, 0.664, 19.858], [9.822, 10.312, 18.03], [7.657, 6.46, 17.537], [4.643, 4.827, 21.722], [6.392, 7.311, 23.48], [6.394, 2.06, 23.475], [2.876, 6.259, 19.851], [1.08, 0.845, 17.807], [4.642, 7.352, 21.526], [3.706, 8.77, 18.707], [4.643, 2.101, 21.521], [9.892, 2.058, 23.48], [1.145, 10.076, 21.72], [2.895, 0.69, 22.006], [1.142, 7.354, 21.531], [6.168, 8.637, 19.417], [8.145, 2.139, 19.327], [8.147, 8.604, 23.112], [2.91, 4.697, 17.596], [2.894, 9.752, 23.533], [1.142, 2.103, 21.523], [4.644, 3.352, 23.107], [9.897, 9.75, 23.536], [9.893, 7.308, 23.489], [1.062, 7.046, 19.338], [9.895, 5.942, 22.015], [1.29, 2.094, 19.398], [1.144, 3.354, 23.109], [6.397, 0.688, 22.005], [2.894, 5.942, 22.014], [4.423, 1.732, 15.908], [1.034, 8.764, 18.378], [2.644, 0.852, 15.779], [6.507, 0.88, 19.891], [4.689, 7.119, 19.358], [2.537, 9.924, 17.399], [4.863, 10.379, 19.393], [6.394, 4.5, 23.535], [9.754, 6.417, 19.862], [4.669, 6.975, 14.375], [2.656, 3.434, 19.063], [1.135, 5.647, 17.89], [9.895, 4.499, 23.537], [9.93, 9.779, 14.14], [2.893, 4.5, 23.537], [9.704, 8.7, 12.307], [8.264, 0.245, 14.059], [7.909, 8.055, 14.9], [1.021, 5.39, 12.445], [4.714, 3.649, 16.546], [9.988, 9.585, 16.133], [1.519, 2.252, 14.742], [3.684, 5.207, 12.668], [9.168, 7.579, 16.324], [0.329, 7.765, 14.508], [1.655, 3.352, 16.572], [6.698, 6.868, 13.861], [4.652, 5.867, 17.786], [9.643, 0.587, 11.301], [2.201, 7.677, 12.514], [6.554, 4.716, 17.298], [10.199, 6.719, 12.896], [4.328, 4.782, 14.504], [8.311, 3.978, 14.365], [8.328, 1.018, 17.747], [6.374, 5.041, 14.854], [10.051, 3.171, 18.738], [2.604, 7.369, 14.528]]}, "run_times": ["melt and quench of 2 cells with the learned potential PET-MAD, 64 runs (167 atoms): 2,352 to 5,204 s each on 4 vCPUs (AMD EPYC, Intel Xeon).", "r²SCAN relaxation, 128 runs (167 atoms): 99 to 1,208 s each on 16 vCPUs (AMD EPYC, Intel Xeon).", "HSE06 single point, 4 runs (167 atoms): 460 to 646 s each on 16 vCPUs (AMD EPYC)."]}